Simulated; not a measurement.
{"material": "amorphous Sc₀.₇Y₀.₃O₁.₅ on 4H-SiC", "family": "amorphous insulators on GaN and silicon carbide", "design": {"channel": "4H-SiC", "host": "Sc", "guest": "Y", "share": 0.3, "nitrogen": 0}, "what": "one periodic stack of amorphous Sc₀.₇Y₀.₃O₁.₅ and 4H-SiC(0001), with two interfaces", "formula": "Sc28Y12C120H24O72Si120", "method": "Quenched from the melt with the learned potential PET-MAD, and partly relaxed in r²SCAN with the channel's inner planes held. The barriers use this stack's line-up, HSE06 edges for the channel, and dielectric-dependent PBE0 edges for the vibrating glass. The channel is two mirrored halves, whose backs are capped with hydrogen and face each other across a gap.", "check_against_measurements": {"summary": "Barriers for holes were compared with 18 photoemission values from three groups, mostly of simple oxides on GaN. A change of insulator within one group's values was 0.63 eV off, against 1.03 eV for predicting no change, but among the metal oxides alone it was hardly better than predicting no change. Barriers for electrons failed the same check (1.6 eV off, no better than no change), and oxynitrides, the interface's own dipole and the other properties are unchecked.", "properties": {"barrier for holes": {"bar": "missed, with an error in a change of 0.63 eV, where 0.5 was allowed and predicting no change gives 1.03", "least_change_taken_as_resolved": "0.65 eV"}}, "failed": {"barrier for electrons": "an error in a change of 1.63 eV, against a bar of 0.50 and 1.60 for predicting no change"}}, "known_limit": "Against 12 measured cases on GaN and SiC, ten of this method's conduction edges were within about 0.8 eV, as often high as low. MgO's was about 3 eV too low, and that of an oxide of Al and Ti 1.5 eV too high. So a change in the barrier for electrons between insulators was no better than predicting none.", "caveats": ["By our own rule, a cell is partly crystallised if its cations' strongest Bragg peak is over half a perfect crystal's. Glassy ones have 0.15 to 0.4 of it, and some lie between.", "The hybrid's gaps of these glasses can miss those of real films by about 2 eV either way. Silica's is 9.9 eV against a measured 8.9 (Afanas'ev and Stesmans, 2000), and MgO's barriers on GaN are 2.3 eV for holes and 0.1 for electrons, against a measured 1.2 and 2.8 (Supardan and colleagues, 2019)."], "quench_ps": 13.8, "partly_crystallised": false, "strongest_bragg_peak_of_the_cations": 0.282, "barriers_ev": {"electrons": 0.262, "holes": 2.425}, "r2scan_gap_at_one_k_point_ev": 2.299, "largest_force_left_ev_angstrom": 0.101, "structure_from_learned_potential": {"lattice_angstrom": [[9.228, 5.328, 0.0], [-9.228, 5.328, 0.0], [0.0, 0.0, 46.771]], "sites_fractional": [["Si", 0.9997, 0.5002, 0.5876], ["Si", 0.1652, 0.8335, 0.5871], ["Si", 0.0, 0.0025, 0.5866], ["Si", 0.1659, 0.332, 0.584], ["Si", 0.3355, 0.6696, 0.5878], ["Si", 0.3326, 0.1708, 0.5863], ["Si", 0.501, 0.5029, 0.5855], ["Si", 0.6679, 0.8369, 0.5865], ["Si", 0.5001, 0.0019, 0.5849], ["Si", 0.6666, 0.3358, 0.5851], ["Si", 0.8332, 0.67, 0.5862], ["Si", 0.8358, 0.1694, 0.5857], ["C", 0.1674, 0.6673, 0.5737], ["C", 0.3325, 0.0024, 0.573], ["C", 0.1662, 0.1655, 0.5717], ["C", 0.3341, 0.5026, 0.5728], ["C", 0.5008, 0.8347, 0.5728], ["C", 0.4998, 0.3354, 0.5723], ["C", 0.6667, 0.6698, 0.5726], ["C", 0.8335, 0.0018, 0.5726], ["C", 0.668, 0.1689, 0.5725], ["C", 0.8344, 0.5028, 0.573], ["C", 1.0, 0.8352, 0.5731], ["C", 0.0001, 0.3356, 0.5721], ["Si", 0.1667, 0.6666, 0.5329], ["Si", 0.3327, 0.0003, 0.5324], ["Si", 0.1664, 0.1658, 0.5319], ["Si", 0.3336, 0.501, 0.5323], ["Si", 0.4999, 0.8332, 0.5323], ["Si", 0.4997, 0.3335, 0.532], ["Si", 0.6667, 0.6674, 0.5322], ["Si", 0.8333, 0.0002, 0.5323], ["Si", 0.667, 0.167, 0.5321], ["Si", 0.834, 0.5008, 0.5324], ["Si", 0.0001, 0.8336, 0.5325], ["Si", 0.9998, 0.3339, 0.532], ["C", 0.1667, 0.5, 0.5187], ["C", 0.3333, 0.8333, 0.5187], ["C", 0.1667, 1.0, 0.5187], ["C", 0.3333, 0.3333, 0.5187], ["C", 0.5, 0.6667, 0.5187], ["C", 0.5, 0.1667, 0.5187], ["C", 0.6667, 0.5, 0.5187], ["C", 0.8333, 0.8333, 0.5187], ["C", 0.6667, 1.0, 0.5187], ["C", 0.8333, 0.3333, 0.5187], ["C", 0.0, 0.6667, 0.5187], ["C", 0.0, 0.1667, 0.5187], ["Si", 0.1667, 0.5, 0.4783], ["Si", 0.3333, 0.8333, 0.4783], ["Si", 0.1667, 1.0, 0.4783], ["Si", 0.3333, 0.3333, 0.4783], ["Si", 0.5, 0.6667, 0.4783], ["Si", 0.5, 0.1667, 0.4783], ["Si", 0.6667, 0.5, 0.4783], ["Si", 0.8333, 0.8333, 0.4783], ["Si", 0.6667, 1.0, 0.4783], ["Si", 0.8333, 0.3333, 0.4783], ["Si", 0.0, 0.6667, 0.4783], ["Si", 0.0, 0.1667, 0.4783], ["C", 0.1667, 0.6667, 0.4648], ["C", 0.3333, 0.0, 0.4648], ["C", 0.1667, 0.1667, 0.4648], ["C", 0.3333, 0.5, 0.4648], ["C", 0.5, 0.8333, 0.4648], ["C", 0.5, 0.3333, 0.4648], ["C", 0.6667, 0.6667, 0.4648], ["C", 0.8333, 0.0, 0.4648], ["C", 0.6667, 0.1667, 0.4648], ["C", 0.8333, 0.5, 0.4648], ["C", 0.0, 0.8333, 0.4648], ["C", 0.0, 0.3333, 0.4648], ["Si", 0.1667, 0.6667, 0.4244], ["Si", 0.3333, 0.0, 0.4244], ["Si", 0.1667, 0.1667, 0.4244], ["Si", 0.3333, 0.5, 0.4244], ["Si", 0.5, 0.8333, 0.4244], ["Si", 0.5, 0.3333, 0.4244], ["Si", 0.6667, 0.6667, 0.4244], ["Si", 0.8333, 0.0, 0.4244], ["Si", 0.6667, 0.1667, 0.4244], ["Si", 0.8333, 0.5, 0.4244], ["Si", 0.0, 0.8333, 0.4244], ["Si", 0.0, 0.3333, 0.4244], ["C", 1.0, 0.5, 0.4111], ["C", 0.1667, 0.8333, 0.4111], ["C", 0.0, 0.0, 0.4111], ["C", 0.1667, 0.3333, 0.4111], ["C", 0.3333, 0.6667, 0.4111], ["C", 0.3333, 0.1667, 0.4111], ["C", 0.5, 0.5, 0.4111], ["C", 0.6667, 0.8333, 0.4111], ["C", 0.5, 1.0, 0.4111], ["C", 0.6667, 0.3333, 0.4111], ["C", 0.8333, 0.6667, 0.4111], ["C", 0.8333, 0.1667, 0.4111], ["Si", 1.0, 0.5, 0.3706], ["Si", 0.1667, 0.8333, 0.3706], ["Si", 0.0, 0.0, 0.3706], ["Si", 0.1667, 0.3333, 0.3706], ["Si", 0.3333, 0.6667, 0.3706], ["Si", 0.3333, 0.1667, 0.3706], ["Si", 0.5, 0.5, 0.3706], ["Si", 0.6667, 0.8333, 0.3706], ["Si", 0.5, 1.0, 0.3706], ["Si", 0.6667, 0.3333, 0.3706], ["Si", 0.8333, 0.6667, 0.3706], ["Si", 0.8333, 0.1667, 0.3706], ["C", 0.1667, 0.6667, 0.3571], ["C", 0.3333, 0.0, 0.3571], ["C", 0.1667, 0.1667, 0.3571], ["C", 0.3333, 0.5, 0.3571], ["C", 0.5, 0.8333, 0.3571], ["C", 0.5, 0.3333, 0.3571], ["C", 0.6667, 0.6667, 0.3571], ["C", 0.8333, 0.0, 0.3571], ["C", 0.6667, 0.1667, 0.3571], ["C", 0.8333, 0.5, 0.3571], ["C", 0.0, 0.8333, 0.3571], ["C", 0.0, 0.3333, 0.3571], ["H", 0.1667, 0.6667, 0.3342], ["H", 0.3333, 0.0, 0.3342], ["H", 0.1667, 0.1667, 0.3342], ["H", 0.3333, 0.5, 0.3342], ["H", 0.5, 0.8333, 0.3342], ["H", 0.5, 0.3333, 0.3342], ["H", 0.6667, 0.6667, 0.3342], ["H", 0.8333, 0.0, 0.3342], ["H", 0.6667, 0.1667, 0.3342], ["H", 0.8333, 0.5, 0.3342], ["H", 0.0, 0.8333, 0.3342], ["H", 0.0, 0.3333, 0.3342], ["Si", 0.9999, 0.4996, 0.0006], ["Si", 0.1693, 0.8374, 0.0011], ["Si", 0.0005, 0.001, 0.9988], ["Si", 0.1638, 0.3344, 0.9991], ["Si", 0.3356, 0.6702, 0.9999], ["Si", 0.3309, 0.1674, 0.9994], ["Si", 0.4964, 0.4996, 0.9984], ["Si", 0.6652, 0.8327, 0.0007], ["Si", 0.5041, 0.0015, 0.9991], ["Si", 0.6654, 0.3338, 0.9987], ["Si", 0.8351, 0.6672, 0.0008], ["Si", 0.8315, 0.1654, 0.0003], ["C", 0.1671, 0.6681, 0.0132], ["C", 0.3363, 0.0029, 0.013], ["C", 0.1653, 0.1679, 0.0129], ["C", 0.3327, 0.5013, 0.0129], ["C", 0.5004, 0.8347, 0.0139], ["C", 0.4988, 0.3344, 0.0122], ["C", 0.6656, 0.6646, 0.0127], ["C", 0.8335, 0.9994, 0.0132], ["C", 0.6666, 0.1688, 0.0133], ["C", 0.8326, 0.4996, 0.0133], ["C", 0.0006, 0.8347, 0.0135], ["C", 0.9982, 0.3329, 0.0135], ["Si", 0.1669, 0.6669, 0.0538], ["Si", 0.3342, 0.0008, 0.0536], ["Si", 0.1664, 0.167, 0.0534], ["Si", 0.3335, 0.5001, 0.0534], ["Si", 0.5, 0.8337, 0.0539], ["Si", 0.4997, 0.3336, 0.0532], ["Si", 0.6661, 0.6659, 0.0536], ["Si", 0.8336, 0.0, 0.0537], ["Si", 0.6664, 0.1671, 0.0536], ["Si", 0.8329, 0.4995, 0.0538], ["Si", 0.0001, 0.8338, 0.0539], ["Si", 0.9997, 0.3331, 0.0538], ["C", 0.1667, 0.5, 0.0672], ["C", 0.3333, 0.8333, 0.0672], ["C", 0.1667, 1.0, 0.0672], ["C", 0.3333, 0.3333, 0.0672], ["C", 0.5, 0.6667, 0.0672], ["C", 0.5, 0.1667, 0.0672], ["C", 0.6667, 0.5, 0.0672], ["C", 0.8333, 0.8333, 0.0672], ["C", 0.6667, 1.0, 0.0672], ["C", 0.8333, 0.3333, 0.0672], ["C", 0.0, 0.6667, 0.0672], ["C", 0.0, 0.1667, 0.0672], ["Si", 0.1667, 0.5, 0.1077], ["Si", 0.3333, 0.8333, 0.1077], ["Si", 0.1667, 1.0, 0.1077], ["Si", 0.3333, 0.3333, 0.1077], ["Si", 0.5, 0.6667, 0.1077], ["Si", 0.5, 0.1667, 0.1077], ["Si", 0.6667, 0.5, 0.1077], ["Si", 0.8333, 0.8333, 0.1077], ["Si", 0.6667, 1.0, 0.1077], ["Si", 0.8333, 0.3333, 0.1077], ["Si", 0.0, 0.6667, 0.1077], ["Si", 0.0, 0.1667, 0.1077], ["C", 0.1667, 0.6667, 0.1212], ["C", 0.3333, 0.0, 0.1212], ["C", 0.1667, 0.1667, 0.1212], ["C", 0.3333, 0.5, 0.1212], ["C", 0.5, 0.8333, 0.1212], ["C", 0.5, 0.3333, 0.1212], ["C", 0.6667, 0.6667, 0.1212], ["C", 0.8333, 0.0, 0.1212], ["C", 0.6667, 0.1667, 0.1212], ["C", 0.8333, 0.5, 0.1212], ["C", 0.0, 0.8333, 0.1212], ["C", 0.0, 0.3333, 0.1212], ["Si", 0.1667, 0.6667, 0.1615], ["Si", 0.3333, 0.0, 0.1615], ["Si", 0.1667, 0.1667, 0.1615], ["Si", 0.3333, 0.5, 0.1615], ["Si", 0.5, 0.8333, 0.1615], ["Si", 0.5, 0.3333, 0.1615], ["Si", 0.6667, 0.6667, 0.1615], ["Si", 0.8333, 0.0, 0.1615], ["Si", 0.6667, 0.1667, 0.1615], ["Si", 0.8333, 0.5, 0.1615], ["Si", 0.0, 0.8333, 0.1615], ["Si", 0.0, 0.3333, 0.1615], ["C", 1.0, 0.5, 0.1748], ["C", 0.1667, 0.8333, 0.1748], ["C", 0.0, 0.0, 0.1748], ["C", 0.1667, 0.3333, 0.1748], ["C", 0.3333, 0.6667, 0.1748], ["C", 0.3333, 0.1667, 0.1748], ["C", 0.5, 0.5, 0.1748], ["C", 0.6667, 0.8333, 0.1748], ["C", 0.5, 1.0, 0.1748], ["C", 0.6667, 0.3333, 0.1748], ["C", 0.8333, 0.6667, 0.1748], ["C", 0.8333, 0.1667, 0.1748], ["Si", 1.0, 0.5, 0.2153], ["Si", 0.1667, 0.8333, 0.2153], ["Si", 0.0, 0.0, 0.2153], ["Si", 0.1667, 0.3333, 0.2153], ["Si", 0.3333, 0.6667, 0.2153], ["Si", 0.3333, 0.1667, 0.2153], ["Si", 0.5, 0.5, 0.2153], ["Si", 0.6667, 0.8333, 0.2153], ["Si", 0.5, 1.0, 0.2153], ["Si", 0.6667, 0.3333, 0.2153], ["Si", 0.8333, 0.6667, 0.2153], ["Si", 0.8333, 0.1667, 0.2153], ["C", 0.1667, 0.6667, 0.2288], ["C", 0.3333, 0.0, 0.2288], ["C", 0.1667, 0.1667, 0.2288], ["C", 0.3333, 0.5, 0.2288], ["C", 0.5, 0.8333, 0.2288], ["C", 0.5, 0.3333, 0.2288], ["C", 0.6667, 0.6667, 0.2288], ["C", 0.8333, 0.0, 0.2288], ["C", 0.6667, 0.1667, 0.2288], ["C", 0.8333, 0.5, 0.2288], ["C", 0.0, 0.8333, 0.2288], ["C", 0.0, 0.3333, 0.2288], ["H", 0.1667, 0.6667, 0.2517], ["H", 0.3333, 0.0, 0.2517], ["H", 0.1667, 0.1667, 0.2517], ["H", 0.3333, 0.5, 0.2517], ["H", 0.5, 0.8333, 0.2517], ["H", 0.5, 0.3333, 0.2517], ["H", 0.6667, 0.6667, 0.2517], ["H", 0.8333, 0.0, 0.2517], ["H", 0.6667, 0.1667, 0.2517], ["H", 0.8333, 0.5, 0.2517], ["H", 0.0, 0.8333, 0.2517], ["H", 0.0, 0.3333, 0.2517], ["O", 0.6161, 0.0629, 0.6696], ["O", 0.6548, 0.2833, 0.9059], ["Sc", 0.768, 0.057, 0.6946], ["Sc", 0.6729, 0.5014, 0.6456], ["O", 0.1225, 0.1491, 0.7742], ["Sc", 0.6184, 0.5747, 0.7736], ["O", 0.1583, 0.3442, 0.9646], ["Y", 0.8887, 0.9817, 0.7608], ["O", 0.9059, 0.5979, 0.8518], ["O", 0.1308, 0.8277, 0.7942], ["O", 0.4923, 0.429, 0.6776], ["Sc", 0.8573, 0.5639, 0.7024], ["O", 0.6623, 0.5654, 0.7311], ["O", 0.9968, 0.4941, 0.6225], ["O", 0.8268, 0.8449, 0.8406], ["O", 0.8237, 0.1589, 0.9654], ["O", 0.1661, 0.3169, 0.6183], ["O", 0.1988, 0.4092, 0.6674], ["O", 0.1545, 0.853, 0.8501], ["Sc", 0.5213, 0.2535, 0.8221], ["O", 0.0029, 0.3629, 0.7793], ["O", 0.327, 0.3867, 0.9108], ["O", 0.2283, 0.6206, 0.9104], ["O", 0.7414, 0.0502, 0.8483], ["O", 0.6309, 0.5192, 0.903], ["Sc", 0.3332, 0.3658, 0.6466], ["O", 0.3322, 0.8275, 0.6689], ["Sc", 0.8395, 0.3033, 0.7505], ["Sc", 0.176, 0.3539, 0.7894], ["Y", 0.0962, 0.6681, 0.8799], ["O", 0.0104, 0.9975, 0.964], ["O", 0.9155, 0.024, 0.6742], ["O", 0.8219, 0.6742, 0.6213], ["Sc", 0.4389, 0.7414, 0.7711], ["O", 0.9067, 0.5156, 0.7409], ["O", 0.7204, 0.3934, 0.6767], ["O", 0.1108, 0.3387, 0.8317], ["Sc", 0.3324, 0.0026, 0.6421], ["Sc", 0.32, 0.9018, 0.8189], ["O", 0.5144, 0.9953, 0.9644], ["O", 0.0616, 0.6728, 0.6908], ["Y", 0.1591, 0.5983, 0.6557], ["Sc", 0.2696, 0.0478, 0.8722], ["O", 0.3468, 0.0904, 0.6805], ["Sc", 0.1629, 0.0148, 0.9378], ["Sc", 0.2814, 0.4982, 0.9381], ["O", 0.8264, 0.1507, 0.9059], ["O", 0.7856, 0.8724, 0.9139], ["Sc", 0.5185, 0.8606, 0.6503], ["Y", 0.6168, 0.1023, 0.8787], ["Sc", 0.5217, 0.0928, 0.7578], ["Y", 0.684, 0.6747, 0.9363], ["Y", 0.8587, 0.2522, 0.8184], ["Y", 0.8791, 0.0018, 0.8778], ["Sc", 0.9891, 0.699, 0.7639], ["Sc", 0.8348, 0.8528, 0.6481], ["Sc", 0.9493, 0.7632, 0.8272], ["O", 0.3933, 0.0801, 0.7936], ["Sc", 0.5954, 0.6265, 0.6978], ["O", 0.7735, 0.6713, 0.6759], ["Sc", 0.7434, 0.2475, 0.65], ["O", 0.3335, 0.1783, 0.6218], ["O", 0.6612, 0.8271, 0.9659], ["O", 0.3693, 0.2472, 0.8512], ["O", 0.8374, 0.6941, 0.7877], ["O", 0.352, 0.0825, 0.9117], ["O", 0.3233, 0.1628, 0.9642], ["O", 0.5417, 0.9207, 0.9089], ["O", 0.3382, 0.6768, 0.9648], ["O", 0.9967, 0.5023, 0.9652], ["O", 0.5485, 0.4163, 0.7995], ["Sc", 0.5083, 0.2538, 0.7022], ["O", 0.8943, 0.2602, 0.6762], ["O", 0.1716, 0.8435, 0.9653], ["O", 0.4984, 0.0028, 0.6201], ["O", 0.3475, 0.6778, 0.623], ["O", 0.7015, 0.3023, 0.8464], ["O", 0.6654, 0.3369, 0.9636], ["O", 0.1685, 0.8382, 0.622], ["O", 0.6467, 0.7896, 0.7743], ["O", 0.1126, 0.1009, 0.8833], ["O", 0.9159, 0.5302, 0.9089], ["O", 0.8384, 0.0558, 0.7976], ["Y", 0.2395, 0.325, 0.8683], ["O", 0.3674, 0.119, 0.7364], ["Sc", 0.0092, 0.2098, 0.6501], ["Sc", 0.7437, 0.4594, 0.8791], ["O", 0.491, 0.5008, 0.9626], ["O", 0.6208, 0.8159, 0.6832], ["O", 0.8444, 0.6689, 0.9649], ["O", 0.0651, 0.8792, 0.7405], ["O", 0.6668, 0.341, 0.6203], ["Sc", 0.7095, 0.9872, 0.9364], ["Sc", 0.218, 0.0365, 0.7679], ["Sc", 0.6891, 0.8933, 0.8182], ["O", 0.4322, 0.0375, 0.85], ["O", 0.6704, 0.8417, 0.6221], ["O", 0.1185, 0.8251, 0.9126], ["O", 0.6985, 0.2234, 0.7838], ["O", 0.3991, 0.8739, 0.7447], ["O", 0.4558, 0.8262, 0.8098], ["Sc", 0.0048, 0.6669, 0.9429], ["O", 0.5041, 0.4984, 0.621], ["Y", 0.2556, 0.8875, 0.7083], ["O", 0.6458, 0.2218, 0.7261], ["Y", 0.4874, 0.3121, 0.9299], ["Y", 0.834, 0.3221, 0.9349], ["Y", 0.3521, 0.8497, 0.9332], ["O", 0.361, 0.5303, 0.7734], ["O", 0.8437, 0.1777, 0.6208], ["O", 0.8296, 0.1066, 0.7353], ["O", 0.9906, 0.005, 0.6216]]}, "structure_after_r2scan": {"lattice_angstrom": [[9.228, 5.328, 0.0], [-9.228, 5.328, 0.0], [0.0, 0.0, 46.771]], "sites_fractional": [["Si", 0.9993, 0.4979, 0.5875], ["Si", 0.164, 0.8307, 0.5869], ["Si", 0.9997, 0.0004, 0.5863], ["Si", 0.1653, 0.3297, 0.5841], ["Si", 0.3348, 0.6668, 0.5876], ["Si", 0.3323, 0.1684, 0.5863], ["Si", 0.5007, 0.5004, 0.5855], ["Si", 0.6674, 0.8346, 0.5863], ["Si", 0.4997, 0.9995, 0.585], ["Si", 0.6664, 0.3333, 0.5851], ["Si", 0.8326, 0.6671, 0.5859], ["Si", 0.8354, 0.1671, 0.5856], ["C", 0.1668, 0.6653, 0.5737], ["C", 0.3321, 0.0002, 0.5731], ["C", 0.1662, 0.164, 0.5718], ["C", 0.3337, 0.5003, 0.573], ["C", 0.5003, 0.8327, 0.5729], ["C", 0.4996, 0.3333, 0.5725], ["C", 0.6661, 0.6675, 0.5727], ["C", 0.8332, 0.9998, 0.5726], ["C", 0.6674, 0.1667, 0.5727], ["C", 0.834, 0.5005, 0.573], ["C", 0.9994, 0.8331, 0.573], ["C", 1.0, 0.3335, 0.5722], ["Si", 0.1666, 0.6661, 0.5328], ["Si", 0.3326, 1.0, 0.5324], ["Si", 0.1664, 0.1654, 0.5319], ["Si", 0.3335, 0.5005, 0.5323], ["Si", 0.4999, 0.8328, 0.5323], ["Si", 0.4996, 0.3331, 0.5321], ["Si", 0.6664, 0.6669, 0.5322], ["Si", 0.8332, 0.9998, 0.5322], ["Si", 0.667, 0.1667, 0.5321], ["Si", 0.8339, 0.5004, 0.5324], ["Si", 0.9999, 0.8333, 0.5324], ["Si", 0.9998, 0.3335, 0.5321], ["C", 0.1667, 0.5, 0.5187], ["C", 0.3333, 0.8333, 0.5187], ["C", 0.1667, 1.0, 0.5187], ["C", 0.3333, 0.3333, 0.5187], ["C", 0.5, 0.6667, 0.5187], ["C", 0.5, 0.1667, 0.5187], ["C", 0.6667, 0.5, 0.5187], ["C", 0.8333, 0.8333, 0.5187], ["C", 0.6667, 1.0, 0.5187], ["C", 0.8333, 0.3333, 0.5187], ["C", 0.0, 0.6667, 0.5187], ["C", 0.0, 0.1667, 0.5187], ["Si", 0.1667, 0.5, 0.4783], ["Si", 0.3333, 0.8333, 0.4783], ["Si", 0.1667, 1.0, 0.4783], ["Si", 0.3333, 0.3333, 0.4783], ["Si", 0.5, 0.6667, 0.4783], ["Si", 0.5, 0.1667, 0.4783], ["Si", 0.6667, 0.5, 0.4783], ["Si", 0.8333, 0.8333, 0.4783], ["Si", 0.6667, 1.0, 0.4783], ["Si", 0.8333, 0.3333, 0.4783], ["Si", 0.0, 0.6667, 0.4783], ["Si", 0.0, 0.1667, 0.4783], ["C", 0.1667, 0.6667, 0.4648], ["C", 0.3333, 0.0, 0.4648], ["C", 0.1667, 0.1667, 0.4648], ["C", 0.3333, 0.5, 0.4648], ["C", 0.5, 0.8333, 0.4648], ["C", 0.5, 0.3333, 0.4648], ["C", 0.6667, 0.6667, 0.4648], ["C", 0.8333, 0.0, 0.4648], ["C", 0.6667, 0.1667, 0.4648], ["C", 0.8333, 0.5, 0.4648], ["C", 0.0, 0.8333, 0.4648], ["C", 0.0, 0.3333, 0.4648], ["Si", 0.1667, 0.6667, 0.4244], ["Si", 0.3333, 0.0, 0.4244], ["Si", 0.1667, 0.1667, 0.4244], ["Si", 0.3333, 0.5, 0.4244], ["Si", 0.5, 0.8333, 0.4244], ["Si", 0.5, 0.3333, 0.4244], ["Si", 0.6667, 0.6667, 0.4244], ["Si", 0.8333, 0.0, 0.4244], ["Si", 0.6667, 0.1667, 0.4244], ["Si", 0.8333, 0.5, 0.4244], ["Si", 0.0, 0.8333, 0.4244], ["Si", 0.0, 0.3333, 0.4244], ["C", 1.0, 0.5, 0.4111], ["C", 0.1667, 0.8333, 0.4111], ["C", 0.0, 0.0, 0.4111], ["C", 0.1667, 0.3333, 0.4111], ["C", 0.3333, 0.6667, 0.4111], ["C", 0.3333, 0.1667, 0.4111], ["C", 0.5, 0.5, 0.4111], ["C", 0.6667, 0.8333, 0.4111], ["C", 0.5, 1.0, 0.4111], ["C", 0.6667, 0.3333, 0.4111], ["C", 0.8333, 0.6667, 0.4111], ["C", 0.8333, 0.1667, 0.4111], ["Si", 1.0, 0.5, 0.3706], ["Si", 0.1667, 0.8333, 0.3706], ["Si", 0.0, 0.0, 0.3706], ["Si", 0.1667, 0.3333, 0.3706], ["Si", 0.3333, 0.6667, 0.3706], ["Si", 0.3333, 0.1667, 0.3706], ["Si", 0.5, 0.5, 0.3706], ["Si", 0.6667, 0.8333, 0.3706], ["Si", 0.5, 1.0, 0.3706], ["Si", 0.6667, 0.3333, 0.3706], ["Si", 0.8333, 0.6667, 0.3706], ["Si", 0.8333, 0.1667, 0.3706], ["C", 0.1667, 0.6667, 0.3571], ["C", 0.3333, 0.0, 0.3571], ["C", 0.1667, 0.1667, 0.3571], ["C", 0.3333, 0.5, 0.3571], ["C", 0.5, 0.8333, 0.3571], ["C", 0.5, 0.3333, 0.3571], ["C", 0.6667, 0.6667, 0.3571], ["C", 0.8333, 0.0, 0.3571], ["C", 0.6667, 0.1667, 0.3571], ["C", 0.8333, 0.5, 0.3571], ["C", 0.0, 0.8333, 0.3571], ["C", 0.0, 0.3333, 0.3571], ["H", 0.1667, 0.6667, 0.3342], ["H", 0.3333, 0.0, 0.3342], ["H", 0.1667, 0.1667, 0.3342], ["H", 0.3333, 0.5, 0.3342], ["H", 0.5, 0.8333, 0.3342], ["H", 0.5, 0.3333, 0.3342], ["H", 0.6667, 0.6667, 0.3342], ["H", 0.8333, 0.0, 0.3342], ["H", 0.6667, 0.1667, 0.3342], ["H", 0.8333, 0.5, 0.3342], ["H", 0.0, 0.8333, 0.3342], ["H", 0.0, 0.3333, 0.3342], ["Si", 1.0, 0.499, 0.0008], ["Si", 0.1691, 0.8363, 0.0013], ["Si", 0.0008, 0.0004, 0.999], ["Si", 0.1636, 0.3335, 0.9992], ["Si", 0.3355, 0.6689, 1.0], ["Si", 0.3309, 0.1666, 0.9996], ["Si", 0.4964, 0.4988, 0.9986], ["Si", 0.6651, 0.8321, 0.0007], ["Si", 0.5032, 0.0007, 0.9994], ["Si", 0.6659, 0.3332, 0.999], ["Si", 0.8349, 0.6666, 0.0009], ["Si", 0.8313, 0.1643, 0.0005], ["C", 0.1673, 0.6674, 0.0132], ["C", 0.3357, 0.002, 0.0131], ["C", 0.1655, 0.1675, 0.013], ["C", 0.3326, 0.5003, 0.0128], ["C", 0.5004, 0.8338, 0.0139], ["C", 0.499, 0.3338, 0.0122], ["C", 0.6656, 0.6643, 0.0127], ["C", 0.8336, 0.9987, 0.0131], ["C", 0.6666, 0.1679, 0.0133], ["C", 0.8329, 0.4994, 0.0134], ["C", 0.0005, 0.8339, 0.0135], ["C", 0.998, 0.3321, 0.0135], ["Si", 0.1668, 0.6667, 0.0538], ["Si", 0.334, 0.0006, 0.0537], ["Si", 0.1663, 0.1668, 0.0534], ["Si", 0.3334, 0.4999, 0.0534], ["Si", 0.5, 0.8335, 0.0539], ["Si", 0.4996, 0.3334, 0.0532], ["Si", 0.6661, 0.6657, 0.0536], ["Si", 0.8336, 0.9998, 0.0536], ["Si", 0.6664, 0.1669, 0.0536], ["Si", 0.8329, 0.4994, 0.0538], ["Si", 0.0, 0.8336, 0.0539], ["Si", 0.9995, 0.3329, 0.0538], ["C", 0.1667, 0.5, 0.0672], ["C", 0.3333, 0.8333, 0.0672], ["C", 0.1667, 1.0, 0.0672], ["C", 0.3333, 0.3333, 0.0672], ["C", 0.5, 0.6667, 0.0672], ["C", 0.5, 0.1667, 0.0672], ["C", 0.6667, 0.5, 0.0672], ["C", 0.8333, 0.8333, 0.0672], ["C", 0.6667, 1.0, 0.0672], ["C", 0.8333, 0.3333, 0.0672], ["C", 0.0, 0.6667, 0.0672], ["C", 0.0, 0.1667, 0.0672], ["Si", 0.1667, 0.5, 0.1077], ["Si", 0.3333, 0.8333, 0.1077], ["Si", 0.1667, 1.0, 0.1077], ["Si", 0.3333, 0.3333, 0.1077], ["Si", 0.5, 0.6667, 0.1077], ["Si", 0.5, 0.1667, 0.1077], ["Si", 0.6667, 0.5, 0.1077], ["Si", 0.8333, 0.8333, 0.1077], ["Si", 0.6667, 1.0, 0.1077], ["Si", 0.8333, 0.3333, 0.1077], ["Si", 0.0, 0.6667, 0.1077], ["Si", 0.0, 0.1667, 0.1077], ["C", 0.1667, 0.6667, 0.1212], ["C", 0.3333, 0.0, 0.1212], ["C", 0.1667, 0.1667, 0.1212], ["C", 0.3333, 0.5, 0.1212], ["C", 0.5, 0.8333, 0.1212], ["C", 0.5, 0.3333, 0.1212], ["C", 0.6667, 0.6667, 0.1212], ["C", 0.8333, 0.0, 0.1212], ["C", 0.6667, 0.1667, 0.1212], ["C", 0.8333, 0.5, 0.1212], ["C", 0.0, 0.8333, 0.1212], ["C", 0.0, 0.3333, 0.1212], ["Si", 0.1667, 0.6667, 0.1615], ["Si", 0.3333, 0.0, 0.1615], ["Si", 0.1667, 0.1667, 0.1615], ["Si", 0.3333, 0.5, 0.1615], ["Si", 0.5, 0.8333, 0.1615], ["Si", 0.5, 0.3333, 0.1615], ["Si", 0.6667, 0.6667, 0.1615], ["Si", 0.8333, 0.0, 0.1615], ["Si", 0.6667, 0.1667, 0.1615], ["Si", 0.8333, 0.5, 0.1615], ["Si", 0.0, 0.8333, 0.1615], ["Si", 0.0, 0.3333, 0.1615], ["C", 1.0, 0.5, 0.1748], ["C", 0.1667, 0.8333, 0.1748], ["C", 0.0, 0.0, 0.1748], ["C", 0.1667, 0.3333, 0.1748], ["C", 0.3333, 0.6667, 0.1748], ["C", 0.3333, 0.1667, 0.1748], ["C", 0.5, 0.5, 0.1748], ["C", 0.6667, 0.8333, 0.1748], ["C", 0.5, 1.0, 0.1748], ["C", 0.6667, 0.3333, 0.1748], ["C", 0.8333, 0.6667, 0.1748], ["C", 0.8333, 0.1667, 0.1748], ["Si", 1.0, 0.5, 0.2153], ["Si", 0.1667, 0.8333, 0.2153], ["Si", 0.0, 0.0, 0.2153], ["Si", 0.1667, 0.3333, 0.2153], ["Si", 0.3333, 0.6667, 0.2153], ["Si", 0.3333, 0.1667, 0.2153], ["Si", 0.5, 0.5, 0.2153], ["Si", 0.6667, 0.8333, 0.2153], ["Si", 0.5, 1.0, 0.2153], ["Si", 0.6667, 0.3333, 0.2153], ["Si", 0.8333, 0.6667, 0.2153], ["Si", 0.8333, 0.1667, 0.2153], ["C", 0.1667, 0.6667, 0.2288], ["C", 0.3333, 0.0, 0.2288], ["C", 0.1667, 0.1667, 0.2288], ["C", 0.3333, 0.5, 0.2288], ["C", 0.5, 0.8333, 0.2288], ["C", 0.5, 0.3333, 0.2288], ["C", 0.6667, 0.6667, 0.2288], ["C", 0.8333, 0.0, 0.2288], ["C", 0.6667, 0.1667, 0.2288], ["C", 0.8333, 0.5, 0.2288], ["C", 0.0, 0.8333, 0.2288], ["C", 0.0, 0.3333, 0.2288], ["H", 0.1667, 0.6667, 0.2517], ["H", 0.3333, 0.0, 0.2517], ["H", 0.1667, 0.1667, 0.2517], ["H", 0.3333, 0.5, 0.2517], ["H", 0.5, 0.8333, 0.2517], ["H", 0.5, 0.3333, 0.2517], ["H", 0.6667, 0.6667, 0.2517], ["H", 0.8333, 0.0, 0.2517], ["H", 0.6667, 0.1667, 0.2517], ["H", 0.8333, 0.5, 0.2517], ["H", 0.0, 0.8333, 0.2517], ["H", 0.0, 0.3333, 0.2517], ["O", 0.6136, 0.0566, 0.6698], ["O", 0.657, 0.2798, 0.9062], ["Sc", 0.7647, 0.0488, 0.6947], ["Sc", 0.6727, 0.4957, 0.6453], ["O", 0.1138, 0.1277, 0.7753], ["Sc", 0.6348, 0.5723, 0.7739], ["O", 0.1585, 0.3422, 0.9646], ["Y", 0.8825, 0.9661, 0.7618], ["O", 0.9091, 0.5923, 0.8518], ["O", 0.1343, 0.8135, 0.7948], ["O", 0.4917, 0.4196, 0.6779], ["Sc", 0.856, 0.5587, 0.7025], ["O", 0.6718, 0.5717, 0.7311], ["O", 0.9966, 0.4898, 0.6224], ["O", 0.8301, 0.8383, 0.841], ["O", 0.8244, 0.1574, 0.9655], ["O", 0.1655, 0.3148, 0.6186], ["O", 0.1991, 0.4016, 0.6679], ["O", 0.1568, 0.8492, 0.8504], ["Sc", 0.5237, 0.2453, 0.822], ["O", 0.9959, 0.3486, 0.7801], ["O", 0.3306, 0.3804, 0.9111], ["O", 0.2331, 0.616, 0.91], ["O", 0.7378, 0.0392, 0.8489], ["O", 0.6346, 0.5168, 0.9032], ["Sc", 0.3326, 0.3588, 0.6464], ["O", 0.3306, 0.8201, 0.6686], ["Sc", 0.8358, 0.2887, 0.7505], ["Sc", 0.1658, 0.3355, 0.7904], ["Y", 0.0989, 0.6634, 0.8806], ["O", 0.0111, 0.9957, 0.9641], ["O", 0.9096, 0.0137, 0.6739], ["O", 0.8206, 0.6686, 0.6211], ["Sc", 0.4341, 0.7255, 0.7727], ["O", 0.8998, 0.5008, 0.7411], ["O", 0.7189, 0.3861, 0.6772], ["O", 0.1021, 0.3192, 0.8328], ["Sc", 0.3294, 0.9954, 0.6418], ["Sc", 0.3225, 0.8945, 0.8195], ["O", 0.5109, 0.995, 0.9647], ["O", 0.0608, 0.663, 0.691], ["Y", 0.1587, 0.5894, 0.6552], ["Sc", 0.2724, 0.0432, 0.8728], ["O", 0.3439, 0.0798, 0.6808], ["Sc", 0.1645, 0.0114, 0.9385], ["Sc", 0.2859, 0.4942, 0.9387], ["O", 0.8311, 0.1501, 0.9057], ["O", 0.7948, 0.872, 0.914], ["Sc", 0.517, 0.8541, 0.6499], ["Y", 0.6183, 0.0973, 0.8796], ["Sc", 0.5189, 0.0795, 0.758], ["Y", 0.6836, 0.6727, 0.9363], ["Y", 0.8536, 0.2395, 0.8188], ["Y", 0.8845, 0.0003, 0.8778], ["Sc", 0.9955, 0.6841, 0.7644], ["Sc", 0.8361, 0.8463, 0.6468], ["Sc", 0.9548, 0.7584, 0.8275], ["O", 0.3912, 0.0707, 0.794], ["Sc", 0.5947, 0.6197, 0.6973], ["O", 0.7729, 0.6659, 0.6757], ["Sc", 0.7424, 0.2408, 0.6498], ["O", 0.333, 0.1738, 0.6221], ["O", 0.6625, 0.8258, 0.9657], ["O", 0.3734, 0.242, 0.8512], ["O", 0.8465, 0.6919, 0.7874], ["O", 0.3556, 0.0765, 0.9122], ["O", 0.3238, 0.1613, 0.9643], ["O", 0.5479, 0.9159, 0.9097], ["O", 0.338, 0.6738, 0.9648], ["O", 0.9974, 0.5022, 0.9653], ["O", 0.5554, 0.411, 0.7995], ["Sc", 0.5083, 0.2409, 0.7014], ["O", 0.8925, 0.2517, 0.6764], ["O", 0.1713, 0.8417, 0.9653], ["O", 0.4971, 0.9989, 0.6203], ["O", 0.3459, 0.6732, 0.6228], ["O", 0.7028, 0.2952, 0.8469], ["O", 0.6677, 0.337, 0.9638], ["O", 0.1659, 0.8336, 0.6218], ["O", 0.6421, 0.7725, 0.7763], ["O", 0.1174, 0.0981, 0.8834], ["O", 0.9176, 0.5272, 0.9091], ["O", 0.8299, 0.0419, 0.7979], ["Y", 0.2451, 0.3215, 0.8686], ["O", 0.3676, 0.1089, 0.7366], ["Sc", 0.0067, 0.2013, 0.6498], ["Sc", 0.7457, 0.4551, 0.8794], ["O", 0.491, 0.4997, 0.9625], ["O", 0.6128, 0.8065, 0.6838], ["O", 0.8438, 0.6675, 0.9648], ["O", 0.0704, 0.8604, 0.7405], ["O", 0.6664, 0.3361, 0.6204], ["Sc", 0.7192, 0.9868, 0.9365], ["Sc", 0.2167, 0.0224, 0.7676], ["Sc", 0.6855, 0.8805, 0.8196], ["O", 0.435, 0.0314, 0.8505], ["O", 0.6706, 0.8378, 0.6221], ["O", 0.1197, 0.8217, 0.9125], ["O", 0.6938, 0.2107, 0.784], ["O", 0.395, 0.8594, 0.7463], ["O", 0.4548, 0.8137, 0.8113], ["Sc", 0.0044, 0.6657, 0.9432], ["O", 0.5041, 0.4943, 0.6213], ["Y", 0.2559, 0.8758, 0.708], ["O", 0.6432, 0.2048, 0.726], ["Y", 0.4898, 0.3078, 0.9306], ["Y", 0.8354, 0.321, 0.9356], ["Y", 0.356, 0.847, 0.9338], ["O", 0.3406, 0.5161, 0.7757], ["O", 0.8421, 0.1721, 0.6209], ["O", 0.8268, 0.0918, 0.7359], ["O", 0.9911, 0.0022, 0.6214]]}, "definitions": "The barrier for holes is the channel's valence edge less the insulator's, and that for electrons is the insulator's conduction edge less the channel's. By our own rule, the glass's valence edge passes over one filled level for every 20 anions, which in oxides usually puts it 0.2 to 0.7 eV under the highest, and with nitrogen can put it further. Its conduction edge passes over up to as many empty levels that are spread over fewer than ten atoms.", "run_times": ["r²SCAN and HSE06 on the channel's crystal (8 atoms): 8 s on 16 vCPUs (Intel Xeon).", "melt, quench and vibrations of the glass with PET-MAD, 6 runs (100 atoms): 2,417 to 2,823 s each on 4 vCPUs (AMD EPYC).", "r²SCAN relaxation of the glass in the DFT code, 6 runs (100 atoms): 148 to 355 s each on 16 vCPUs (AMD EPYC, Intel Xeon).", "levels of the glass in the DFT code, once with HSE06 and twice with dielectric-dependent PBE0, 6 runs (100 atoms): 226 to 537 s each on 16 vCPUs (AMD EPYC, Intel Xeon).", "melt and quench of the insulator on the channel with PET-MAD, 10 runs (280 atoms): 1,097 to 1,661 s each on 16 vCPUs (AMD EPYC).", "r²SCAN relaxation of the stack in the DFT code, 10 runs (376 atoms): 222 to 621 s each on 16 vCPUs (AMD EPYC, Intel Xeon)."]}